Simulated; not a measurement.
{"material": "amorphous Hf₀.₈Nb₀.₂O₂.₁ on GaN", "family": "amorphous insulators on GaN and silicon carbide", "design": {"channel": "GaN", "host": "Hf", "guest": "Nb", "share": 0.2, "nitrogen": 0}, "what": "one periodic stack of amorphous Hf₀.₈Nb₀.₂O₂.₁ and GaN(0001), with two interfaces", "formula": "Ga120Hf24Nb6H18N120O72", "method": "Quenched from the melt with the learned potential PET-MAD, and partly relaxed in r²SCAN with the channel's inner planes held. The barriers use this stack's line-up, HSE06 edges for the channel, and dielectric-dependent PBE0 edges for the vibrating glass. The channel is two mirrored halves, whose backs are capped with hydrogen and face each other across a gap.", "check_against_measurements": {"summary": "Barriers for holes were compared with 18 photoemission values from three groups, mostly of simple oxides on GaN. A change of insulator within one group's values was 0.63 eV off, against 1.03 eV for predicting no change, but among the metal oxides alone it was hardly better than predicting no change. Barriers for electrons failed the same check (1.6 eV off, no better than no change), and oxynitrides, the interface's own dipole and the other properties are unchecked.", "properties": {"barrier for holes": {"bar": "missed, with an error in a change of 0.63 eV, where 0.5 was allowed and predicting no change gives 1.03", "least_change_taken_as_resolved": "0.65 eV"}}, "failed": {"barrier for electrons": "an error in a change of 1.63 eV, against a bar of 0.50 and 1.60 for predicting no change"}}, "known_limit": "Against 12 measured cases on GaN and SiC, ten of this method's conduction edges were within about 0.8 eV, as often high as low. MgO's was about 3 eV too low, and that of an oxide of Al and Ti 1.5 eV too high. So a change in the barrier for electrons between insulators was no better than predicting none.", "caveats": ["By our own rule, a cell is partly crystallised if its cations' strongest Bragg peak is over half a perfect crystal's. Glassy ones have 0.15 to 0.4 of it, and some lie between.", "The hybrid's gaps of these glasses can miss those of real films by about 2 eV either way. Silica's is 9.9 eV against a measured 8.9 (Afanas'ev and Stesmans, 2000), and MgO's barriers on GaN are 2.3 eV for holes and 0.1 for electrons, against a measured 1.2 and 2.8 (Supardan and colleagues, 2019)."], "against_photoemission": "This very pair wasn't compared. In the check's HfO₂ on GaN, the barrier for holes is 0.31 eV above the median of 2 series of measurements (whose values span 1.3 eV). This design may miss by another amount.", "quench_ps": 13.8, "partly_crystallised": false, "strongest_bragg_peak_of_the_cations": 0.369, "barriers_ev": {"electrons": 1.179, "holes": 1.215}, "r2scan_gap_at_one_k_point_ev": 2.428, "largest_force_left_ev_angstrom": 0.083, "structure_from_learned_potential": {"lattice_angstrom": [[9.567, 5.524, 0.0], [-9.567, 5.524, 0.0], [0.0, 0.0, 44.252]], "sites_fractional": [["Ga", 0.9904, 0.4995, 0.6333], ["Ga", 0.1623, 0.8343, 0.6344], ["Ga", 0.9962, 0.9993, 0.6335], ["Ga", 0.1594, 0.3308, 0.6334], ["Ga", 0.3251, 0.6629, 0.6334], ["Ga", 0.3275, 0.1648, 0.6352], ["Ga", 0.4935, 0.4981, 0.6329], ["Ga", 0.6595, 0.8299, 0.6331], ["Ga", 0.4924, 0.998, 0.6342], ["Ga", 0.6626, 0.334, 0.6333], ["Ga", 0.8271, 0.6659, 0.6345], ["Ga", 0.829, 0.1636, 0.6342], ["N", 0.1613, 0.6661, 0.6196], ["N", 0.329, 0.9991, 0.6193], ["N", 0.1626, 0.1662, 0.6195], ["N", 0.3265, 0.4987, 0.6188], ["N", 0.4925, 0.831, 0.62], ["N", 0.4943, 0.3311, 0.62], ["N", 0.6601, 0.6649, 0.6193], ["N", 0.8269, 0.9974, 0.619], ["N", 0.6613, 0.1643, 0.6202], ["N", 0.8259, 0.4997, 0.6184], ["N", 0.9953, 0.8313, 0.6199], ["N", 0.9928, 0.3321, 0.62], ["Ga", 0.1662, 0.6669, 0.5755], ["Ga", 0.3328, 0.9999, 0.5755], ["Ga", 0.1666, 0.1666, 0.5755], ["Ga", 0.3325, 0.5, 0.5751], ["Ga", 0.499, 0.8331, 0.5755], ["Ga", 0.4992, 0.3326, 0.5756], ["Ga", 0.6662, 0.6664, 0.5753], ["Ga", 0.8327, 0.9999, 0.5753], ["Ga", 0.6662, 0.1663, 0.5757], ["Ga", 0.8324, 0.5001, 0.575], ["Ga", 0.9995, 0.8329, 0.5757], ["Ga", 0.9989, 0.3331, 0.5756], ["N", 0.0, 0.5, 0.5609], ["N", 0.1667, 0.8333, 0.5609], ["N", 0.0, 0.0, 0.5609], ["N", 0.1667, 0.3333, 0.5609], ["N", 0.3333, 0.6667, 0.5609], ["N", 0.3333, 0.1667, 0.5609], ["N", 0.5, 0.5, 0.5609], ["N", 0.6667, 0.8333, 0.5609], ["N", 0.5, 0.0, 0.5609], ["N", 0.6667, 0.3333, 0.5609], ["N", 0.8333, 0.6667, 0.5609], ["N", 0.8333, 0.1667, 0.5609], ["Ga", 0.0, 0.5, 0.5167], ["Ga", 0.1667, 0.8333, 0.5167], ["Ga", 0.0, 0.0, 0.5167], ["Ga", 0.1667, 0.3333, 0.5167], ["Ga", 0.3333, 0.6667, 0.5167], ["Ga", 0.3333, 0.1667, 0.5167], ["Ga", 0.5, 0.5, 0.5167], ["Ga", 0.6667, 0.8333, 0.5167], ["Ga", 0.5, 0.0, 0.5167], ["Ga", 0.6667, 0.3333, 0.5167], ["Ga", 0.8333, 0.6667, 0.5167], ["Ga", 0.8333, 0.1667, 0.5167], ["N", 0.1667, 0.6667, 0.5022], ["N", 0.3333, 1.0, 0.5022], ["N", 0.1667, 0.1667, 0.5022], ["N", 0.3333, 0.5, 0.5022], ["N", 0.5, 0.8333, 0.5022], ["N", 0.5, 0.3333, 0.5022], ["N", 0.6667, 0.6667, 0.5022], ["N", 0.8333, 1.0, 0.5022], ["N", 0.6667, 0.1667, 0.5022], ["N", 0.8333, 0.5, 0.5022], ["N", 0.0, 0.8333, 0.5022], ["N", 1.0, 0.3333, 0.5022], ["Ga", 0.1667, 0.6667, 0.458], ["Ga", 0.3333, 1.0, 0.458], ["Ga", 0.1667, 0.1667, 0.458], ["Ga", 0.3333, 0.5, 0.458], ["Ga", 0.5, 0.8333, 0.458], ["Ga", 0.5, 0.3333, 0.458], ["Ga", 0.6667, 0.6667, 0.458], ["Ga", 0.8333, 1.0, 0.458], ["Ga", 0.6667, 0.1667, 0.458], ["Ga", 0.8333, 0.5, 0.458], ["Ga", 0.0, 0.8333, 0.458], ["Ga", 1.0, 0.3333, 0.458], ["N", 0.0, 0.5, 0.4435], ["N", 0.1667, 0.8333, 0.4435], ["N", 0.0, 0.0, 0.4435], ["N", 0.1667, 0.3333, 0.4435], ["N", 0.3333, 0.6667, 0.4435], ["N", 0.3333, 0.1667, 0.4435], ["N", 0.5, 0.5, 0.4435], ["N", 0.6667, 0.8333, 0.4435], ["N", 0.5, 0.0, 0.4435], ["N", 0.6667, 0.3333, 0.4435], ["N", 0.8333, 0.6667, 0.4435], ["N", 0.8333, 0.1667, 0.4435], ["Ga", 0.0, 0.5, 0.3993], ["Ga", 0.1667, 0.8333, 0.3993], ["Ga", 0.0, 0.0, 0.3993], ["Ga", 0.1667, 0.3333, 0.3993], ["Ga", 0.3333, 0.6667, 0.3993], ["Ga", 0.3333, 0.1667, 0.3993], ["Ga", 0.5, 0.5, 0.3993], ["Ga", 0.6667, 0.8333, 0.3993], ["Ga", 0.5, 0.0, 0.3993], ["Ga", 0.6667, 0.3333, 0.3993], ["Ga", 0.8333, 0.6667, 0.3993], ["Ga", 0.8333, 0.1667, 0.3993], ["N", 0.1667, 0.6667, 0.3848], ["N", 0.3333, 1.0, 0.3848], ["N", 0.1667, 0.1667, 0.3848], ["N", 0.3333, 0.5, 0.3848], ["N", 0.5, 0.8333, 0.3848], ["N", 0.5, 0.3333, 0.3848], ["N", 0.6667, 0.6667, 0.3848], ["N", 0.8333, 1.0, 0.3848], ["N", 0.6667, 0.1667, 0.3848], ["N", 0.8333, 0.5, 0.3848], ["N", 0.0, 0.8333, 0.3848], ["N", 1.0, 0.3333, 0.3848], ["H", 0.3333, 1.0, 0.3618], ["H", 0.1667, 0.1667, 0.3618], ["H", 0.3333, 0.5, 0.3618], ["H", 0.5, 0.8333, 0.3618], ["H", 0.6667, 0.6667, 0.3618], ["H", 0.6667, 0.1667, 0.3618], ["H", 0.8333, 0.5, 0.3618], ["H", 0.0, 0.8333, 0.3618], ["H", 1.0, 0.3333, 0.3618], ["Ga", 0.0016, 0.499, 0.9995], ["Ga", 0.1721, 0.8344, 0.0006], ["Ga", 0.0002, 0.9961, 0.0001], ["Ga", 0.1696, 0.3363, 0.0012], ["Ga", 0.3322, 0.6644, 0.0024], ["Ga", 0.3416, 0.1623, 0.0028], ["Ga", 0.5017, 0.4962, 0.9995], ["Ga", 0.6719, 0.8317, 0.0012], ["Ga", 0.5015, 0.9972, 0.9993], ["Ga", 0.6698, 0.3299, 0.0002], ["Ga", 0.836, 0.6636, 0.9993], ["Ga", 0.8372, 0.1639, 0.9965], ["N", 0.1652, 0.6643, 0.0152], ["N", 0.3379, 0.9959, 0.0162], ["N", 0.1703, 0.166, 0.0134], ["N", 0.3368, 0.4992, 0.0148], ["N", 0.5034, 0.8314, 0.0146], ["N", 0.5034, 0.3311, 0.0155], ["N", 0.6687, 0.6643, 0.0145], ["N", 0.837, 0.0007, 0.0141], ["N", 0.671, 0.1623, 0.013], ["N", 0.8367, 0.4975, 0.0147], ["N", 0.0024, 0.8319, 0.0139], ["N", 0.9999, 0.3308, 0.0138], ["Ga", 0.1658, 0.6661, 0.059], ["Ga", 0.334, 0.9989, 0.0595], ["Ga", 0.167, 0.1665, 0.0584], ["Ga", 0.3343, 0.4998, 0.0589], ["Ga", 0.5008, 0.8338, 0.0586], ["Ga", 0.501, 0.3337, 0.0591], ["Ga", 0.667, 0.6662, 0.0585], ["Ga", 0.8339, 0.0011, 0.0584], ["Ga", 0.6677, 0.1659, 0.0578], ["Ga", 0.834, 0.4998, 0.0585], ["Ga", 0.0001, 0.8328, 0.0583], ["Ga", 0.999, 0.3327, 0.0582], ["N", 0.0, 0.5, 0.0732], ["N", 0.1667, 0.8333, 0.0732], ["N", 0.0, 0.0, 0.0732], ["N", 0.1667, 0.3333, 0.0732], ["N", 0.3333, 0.6667, 0.0732], ["N", 0.3333, 0.1667, 0.0732], ["N", 0.5, 0.5, 0.0732], ["N", 0.6667, 0.8333, 0.0732], ["N", 0.5, 0.0, 0.0732], ["N", 0.6667, 0.3333, 0.0732], ["N", 0.8333, 0.6667, 0.0732], ["N", 0.8333, 0.1667, 0.0732], ["Ga", 0.0, 0.5, 0.1174], ["Ga", 0.1667, 0.8333, 0.1174], ["Ga", 0.0, 0.0, 0.1174], ["Ga", 0.1667, 0.3333, 0.1174], ["Ga", 0.3333, 0.6667, 0.1174], ["Ga", 0.3333, 0.1667, 0.1174], ["Ga", 0.5, 0.5, 0.1174], ["Ga", 0.6667, 0.8333, 0.1174], ["Ga", 0.5, 0.0, 0.1174], ["Ga", 0.6667, 0.3333, 0.1174], ["Ga", 0.8333, 0.6667, 0.1174], ["Ga", 0.8333, 0.1667, 0.1174], ["N", 0.1667, 0.6667, 0.1318], ["N", 0.3333, 1.0, 0.1318], ["N", 0.1667, 0.1667, 0.1318], ["N", 0.3333, 0.5, 0.1318], ["N", 0.5, 0.8333, 0.1318], ["N", 0.5, 0.3333, 0.1318], ["N", 0.6667, 0.6667, 0.1318], ["N", 0.8333, 1.0, 0.1318], ["N", 0.6667, 0.1667, 0.1318], ["N", 0.8333, 0.5, 0.1318], ["N", 0.0, 0.8333, 0.1318], ["N", 1.0, 0.3333, 0.1318], ["Ga", 0.1667, 0.6667, 0.1761], ["Ga", 0.3333, 1.0, 0.1761], ["Ga", 0.1667, 0.1667, 0.1761], ["Ga", 0.3333, 0.5, 0.1761], ["Ga", 0.5, 0.8333, 0.1761], ["Ga", 0.5, 0.3333, 0.1761], ["Ga", 0.6667, 0.6667, 0.1761], ["Ga", 0.8333, 1.0, 0.1761], ["Ga", 0.6667, 0.1667, 0.1761], ["Ga", 0.8333, 0.5, 0.1761], ["Ga", 0.0, 0.8333, 0.1761], ["Ga", 1.0, 0.3333, 0.1761], ["N", 0.0, 0.5, 0.1905], ["N", 0.1667, 0.8333, 0.1905], ["N", 0.0, 0.0, 0.1905], ["N", 0.1667, 0.3333, 0.1905], ["N", 0.3333, 0.6667, 0.1905], ["N", 0.3333, 0.1667, 0.1905], ["N", 0.5, 0.5, 0.1905], ["N", 0.6667, 0.8333, 0.1905], ["N", 0.5, 0.0, 0.1905], ["N", 0.6667, 0.3333, 0.1905], ["N", 0.8333, 0.6667, 0.1905], ["N", 0.8333, 0.1667, 0.1905], ["Ga", 0.0, 0.5, 0.2348], ["Ga", 0.1667, 0.8333, 0.2348], ["Ga", 0.0, 0.0, 0.2348], ["Ga", 0.1667, 0.3333, 0.2348], ["Ga", 0.3333, 0.6667, 0.2348], ["Ga", 0.3333, 0.1667, 0.2348], ["Ga", 0.5, 0.5, 0.2348], ["Ga", 0.6667, 0.8333, 0.2348], ["Ga", 0.5, 0.0, 0.2348], ["Ga", 0.6667, 0.3333, 0.2348], ["Ga", 0.8333, 0.6667, 0.2348], ["Ga", 0.8333, 0.1667, 0.2348], ["N", 0.1667, 0.6667, 0.2492], ["N", 0.3333, 1.0, 0.2492], ["N", 0.1667, 0.1667, 0.2492], ["N", 0.3333, 0.5, 0.2492], ["N", 0.5, 0.8333, 0.2492], ["N", 0.5, 0.3333, 0.2492], ["N", 0.6667, 0.6667, 0.2492], ["N", 0.8333, 1.0, 0.2492], ["N", 0.6667, 0.1667, 0.2492], ["N", 0.8333, 0.5, 0.2492], ["N", 0.0, 0.8333, 0.2492], ["N", 1.0, 0.3333, 0.2492], ["H", 0.3333, 1.0, 0.2723], ["H", 0.1667, 0.1667, 0.2723], ["H", 0.3333, 0.5, 0.2723], ["H", 0.5, 0.8333, 0.2723], ["H", 0.6667, 0.6667, 0.2723], ["H", 0.6667, 0.1667, 0.2723], ["H", 0.8333, 0.5, 0.2723], ["H", 0.0, 0.8333, 0.2723], ["H", 1.0, 0.3333, 0.2723], ["O", 0.1648, 0.5321, 0.9038], ["O", 0.4929, 0.7939, 0.8544], ["O", 0.9505, 0.2949, 0.7754], ["O", 0.8582, 0.8914, 0.7348], ["Nb", 0.3147, 0.4696, 0.6981], ["O", 0.1692, 0.8648, 0.9033], ["O", 0.1737, 0.3357, 0.9584], ["Hf", 0.1327, 0.6583, 0.7007], ["O", 0.3291, 0.4619, 0.7883], ["O", 0.1165, 0.5562, 0.7861], ["Nb", 0.5703, 0.2602, 0.8677], ["O", 0.4895, 0.9961, 0.6773], ["O", 0.9034, 0.3291, 0.8943], ["O", 0.3158, 0.1379, 0.6756], ["O", 0.6378, 0.3961, 0.8963], ["O", 0.1261, 0.4983, 0.7262], ["O", 0.2771, 0.133, 0.9074], ["Hf", 0.6657, 0.1689, 0.701], ["O", 0.8604, 0.8247, 0.9073], ["O", 0.6714, 0.1731, 0.8488], ["O", 0.9348, 0.7356, 0.7821], ["Hf", 0.6229, 0.9857, 0.87], ["O", 0.968, 0.614, 0.7288], ["O", 0.0467, 0.1667, 0.909], ["O", 0.0268, 0.4995, 0.957], ["O", 0.6117, 0.5669, 0.7962], ["O", 0.8166, 0.0066, 0.8747], ["O", 0.5002, 0.086, 0.8915], ["O", 0.9765, 0.614, 0.9031], ["O", 0.6401, 0.1707, 0.784], ["Hf", 0.1513, 0.6836, 0.93], ["O", 0.972, 0.1924, 0.8264], ["O", 0.4995, 0.152, 0.7266], ["O", 0.2284, 0.2934, 0.8314], ["O", 0.0026, 0.0096, 0.7917], ["Hf", 0.8167, 0.9712, 0.6979], ["O", 0.33, 0.1311, 0.9613], ["O", 0.6697, 0.3333, 0.9592], ["O", 0.9786, 0.528, 0.6737], ["Nb", 0.9874, 0.469, 0.7574], ["Hf", 0.9053, 0.9898, 0.8337], ["O", 0.7098, 0.974, 0.8208], ["Hf", 0.4831, 0.8236, 0.7061], ["O", 0.813, 0.1433, 0.6767], ["O", 0.51, 0.48, 0.9587], ["O", 0.3295, 0.6742, 0.9607], ["O", 0.3358, 0.3876, 0.7323], ["O", 0.4621, 0.6449, 0.7242], ["Hf", 0.3514, 0.5755, 0.878], ["O", 0.1616, 0.9699, 0.7378], ["O", 0.7801, 0.334, 0.7284], ["O", 0.4845, 0.976, 0.9577], ["Hf", 0.0128, 0.3392, 0.9305], ["O", 0.937, 0.6414, 0.8482], ["O", 0.4912, 0.6699, 0.9117], ["O", 0.3147, 0.6546, 0.6772], ["O", 0.1629, 0.3459, 0.675], ["Hf", 0.6105, 0.302, 0.7602], ["O", 0.3927, 0.2217, 0.8527], ["Nb", 0.4972, 0.7997, 0.9389], ["O", 0.3168, 0.8258, 0.7221], ["O", 0.6464, 0.9604, 0.9137], ["Hf", 0.2028, 0.196, 0.8727], ["O", 0.8693, 0.1702, 0.954], ["O", 0.6553, 0.9924, 0.7221], ["O", 0.826, 0.6421, 0.9587], ["Hf", 0.8029, 0.5877, 0.8122], ["Hf", 0.0011, 0.495, 0.8683], ["O", 0.6769, 0.3336, 0.6754], ["Hf", 0.3513, 0.0009, 0.9271], ["O", 0.784, 0.7726, 0.83], ["Hf", 0.3093, 0.0093, 0.7058], ["Hf", 0.1855, 0.1719, 0.9432], ["Hf", 0.8425, 0.9834, 0.9229], ["Hf", 0.7916, 0.1976, 0.8107], ["O", 0.4714, 0.558, 0.844], ["O", 0.192, 0.8392, 0.9593], ["O", 0.6449, 0.833, 0.6756], ["Nb", 0.4815, 0.5381, 0.7596], ["O", 0.2982, 0.3854, 0.8904], ["O", 0.4549, 0.3143, 0.7793], ["O", 0.9221, 0.3903, 0.8295], ["O", 0.8106, 0.4585, 0.7801], ["O", 0.1765, 0.8376, 0.6764], ["Hf", 0.78, 0.5116, 0.7039], ["Hf", 0.5901, 0.7404, 0.8195], ["O", 0.4561, 0.4853, 0.6739], ["O", 0.6787, 0.8502, 0.9588], ["Hf", 0.4363, 0.3822, 0.8198], ["O", 0.6336, 0.4912, 0.7352], ["O", 0.6373, 0.4015, 0.8342], ["Nb", 0.9953, 0.8982, 0.7605], ["O", 0.5303, 0.7202, 0.7768], ["O", 0.7971, 0.6485, 0.675], ["O", 0.0063, 0.0118, 0.9575], ["Hf", 0.1228, 0.3897, 0.8112], ["O", 0.0569, 0.9853, 0.8593], ["Hf", 0.988, 0.7917, 0.883], ["O", 0.3576, 0.8164, 0.9127], ["O", 0.1838, 0.5221, 0.8469], ["O", 0.9705, 0.9955, 0.6738], ["Hf", 0.6693, 0.4856, 0.9391]]}, "structure_after_r2scan": {"lattice_angstrom": [[9.567, 5.524, 0.0], [-9.567, 5.524, 0.0], [0.0, 0.0, 44.252]], "sites_fractional": [["Ga", 0.9925, 0.5014, 0.6335], ["Ga", 0.1642, 0.836, 0.6345], ["Ga", 0.9979, 0.0003, 0.6336], ["Ga", 0.1614, 0.3325, 0.6335], ["Ga", 0.3272, 0.6642, 0.6334], ["Ga", 0.3291, 0.1658, 0.6354], ["Ga", 0.4951, 0.4992, 0.6329], ["Ga", 0.6614, 0.8314, 0.6332], ["Ga", 0.4944, 0.9998, 0.6342], ["Ga", 0.6645, 0.3355, 0.6334], ["Ga", 0.829, 0.6675, 0.6344], ["Ga", 0.8309, 0.1655, 0.634], ["N", 0.1633, 0.6677, 0.6197], ["N", 0.3306, 0.0004, 0.6194], ["N", 0.1644, 0.1678, 0.6197], ["N", 0.3283, 0.4999, 0.6188], ["N", 0.4944, 0.8325, 0.6201], ["N", 0.4961, 0.3324, 0.6201], ["N", 0.6616, 0.6663, 0.6194], ["N", 0.8283, 0.9988, 0.6191], ["N", 0.6632, 0.1659, 0.6202], ["N", 0.8278, 0.5012, 0.6185], ["N", 0.9973, 0.8328, 0.6199], ["N", 0.9948, 0.3339, 0.6201], ["Ga", 0.1663, 0.6672, 0.5756], ["Ga", 0.3329, 0.0001, 0.5756], ["Ga", 0.1668, 0.1668, 0.5756], ["Ga", 0.3326, 0.5001, 0.5751], ["Ga", 0.4992, 0.8334, 0.5756], ["Ga", 0.4993, 0.3328, 0.5757], ["Ga", 0.6664, 0.6666, 0.5754], ["Ga", 0.8328, 1.0, 0.5753], ["Ga", 0.6663, 0.1665, 0.5757], ["Ga", 0.8326, 0.5004, 0.5751], ["Ga", 0.9998, 0.833, 0.5757], ["Ga", 0.9993, 0.3335, 0.5756], ["N", 0.0, 0.5, 0.5609], ["N", 0.1667, 0.8333, 0.5609], ["N", 0.0, 0.0, 0.5609], ["N", 0.1667, 0.3333, 0.5609], ["N", 0.3333, 0.6667, 0.5609], ["N", 0.3333, 0.1667, 0.5609], ["N", 0.5, 0.5, 0.5609], ["N", 0.6667, 0.8333, 0.5609], ["N", 0.5, 0.0, 0.5609], ["N", 0.6667, 0.3333, 0.5609], ["N", 0.8333, 0.6667, 0.5609], ["N", 0.8333, 0.1667, 0.5609], ["Ga", 0.0, 0.5, 0.5167], ["Ga", 0.1667, 0.8333, 0.5167], ["Ga", 0.0, 0.0, 0.5167], ["Ga", 0.1667, 0.3333, 0.5167], ["Ga", 0.3333, 0.6667, 0.5167], ["Ga", 0.3333, 0.1667, 0.5167], ["Ga", 0.5, 0.5, 0.5167], ["Ga", 0.6667, 0.8333, 0.5167], ["Ga", 0.5, 0.0, 0.5167], ["Ga", 0.6667, 0.3333, 0.5167], ["Ga", 0.8333, 0.6667, 0.5167], ["Ga", 0.8333, 0.1667, 0.5167], ["N", 0.1667, 0.6667, 0.5022], ["N", 0.3333, 1.0, 0.5022], ["N", 0.1667, 0.1667, 0.5022], ["N", 0.3333, 0.5, 0.5022], ["N", 0.5, 0.8333, 0.5022], ["N", 0.5, 0.3333, 0.5022], ["N", 0.6667, 0.6667, 0.5022], ["N", 0.8333, 1.0, 0.5022], ["N", 0.6667, 0.1667, 0.5022], ["N", 0.8333, 0.5, 0.5022], ["N", 0.0, 0.8333, 0.5022], ["N", 1.0, 0.3333, 0.5022], ["Ga", 0.1667, 0.6667, 0.458], ["Ga", 0.3333, 1.0, 0.458], ["Ga", 0.1667, 0.1667, 0.458], ["Ga", 0.3333, 0.5, 0.458], ["Ga", 0.5, 0.8333, 0.458], ["Ga", 0.5, 0.3333, 0.458], ["Ga", 0.6667, 0.6667, 0.458], ["Ga", 0.8333, 1.0, 0.458], ["Ga", 0.6667, 0.1667, 0.458], ["Ga", 0.8333, 0.5, 0.458], ["Ga", 0.0, 0.8333, 0.458], ["Ga", 1.0, 0.3333, 0.458], ["N", 0.0, 0.5, 0.4435], ["N", 0.1667, 0.8333, 0.4435], ["N", 0.0, 0.0, 0.4435], ["N", 0.1667, 0.3333, 0.4435], ["N", 0.3333, 0.6667, 0.4435], ["N", 0.3333, 0.1667, 0.4435], ["N", 0.5, 0.5, 0.4435], ["N", 0.6667, 0.8333, 0.4435], ["N", 0.5, 0.0, 0.4435], ["N", 0.6667, 0.3333, 0.4435], ["N", 0.8333, 0.6667, 0.4435], ["N", 0.8333, 0.1667, 0.4435], ["Ga", 0.0, 0.5, 0.3993], ["Ga", 0.1667, 0.8333, 0.3993], ["Ga", 0.0, 0.0, 0.3993], ["Ga", 0.1667, 0.3333, 0.3993], ["Ga", 0.3333, 0.6667, 0.3993], ["Ga", 0.3333, 0.1667, 0.3993], ["Ga", 0.5, 0.5, 0.3993], ["Ga", 0.6667, 0.8333, 0.3993], ["Ga", 0.5, 0.0, 0.3993], ["Ga", 0.6667, 0.3333, 0.3993], ["Ga", 0.8333, 0.6667, 0.3993], ["Ga", 0.8333, 0.1667, 0.3993], ["N", 0.1667, 0.6667, 0.3848], ["N", 0.3333, 1.0, 0.3848], ["N", 0.1667, 0.1667, 0.3848], ["N", 0.3333, 0.5, 0.3848], ["N", 0.5, 0.8333, 0.3848], ["N", 0.5, 0.3333, 0.3848], ["N", 0.6667, 0.6667, 0.3848], ["N", 0.8333, 1.0, 0.3848], ["N", 0.6667, 0.1667, 0.3848], ["N", 0.8333, 0.5, 0.3848], ["N", 0.0, 0.8333, 0.3848], ["N", 1.0, 0.3333, 0.3848], ["H", 0.3333, 1.0, 0.3618], ["H", 0.1667, 0.1667, 0.3618], ["H", 0.3333, 0.5, 0.3618], ["H", 0.5, 0.8333, 0.3618], ["H", 0.6667, 0.6667, 0.3618], ["H", 0.6667, 0.1667, 0.3618], ["H", 0.8333, 0.5, 0.3618], ["H", 0.0, 0.8333, 0.3618], ["H", 1.0, 0.3333, 0.3618], ["Ga", 0.0034, 0.5015, 0.9994], ["Ga", 0.1735, 0.8364, 0.0007], ["Ga", 0.0012, 0.9983, 0.9999], ["Ga", 0.1717, 0.339, 0.0011], ["Ga", 0.3344, 0.6673, 0.0024], ["Ga", 0.3423, 0.1644, 0.0028], ["Ga", 0.505, 0.4996, 0.9995], ["Ga", 0.6732, 0.8344, 0.001], ["Ga", 0.5028, 0.9999, 0.9993], ["Ga", 0.6714, 0.3328, 0.0002], ["Ga", 0.8382, 0.6663, 0.9997], ["Ga", 0.8391, 0.1669, 0.9964], ["N", 0.1673, 0.6665, 0.0152], ["N", 0.3392, 0.9984, 0.0162], ["N", 0.1713, 0.1681, 0.0135], ["N", 0.3391, 0.5018, 0.0147], ["N", 0.505, 0.8343, 0.0147], ["N", 0.5049, 0.3335, 0.0153], ["N", 0.6712, 0.6677, 0.0146], ["N", 0.8384, 0.0033, 0.014], ["N", 0.6728, 0.165, 0.013], ["N", 0.8386, 0.4998, 0.0148], ["N", 0.0045, 0.8349, 0.0141], ["N", 0.0018, 0.3335, 0.0137], ["Ga", 0.1659, 0.6663, 0.0589], ["Ga", 0.3343, 0.9993, 0.0594], ["Ga", 0.167, 0.1667, 0.0584], ["Ga", 0.3346, 0.5002, 0.0588], ["Ga", 0.501, 0.8342, 0.0586], ["Ga", 0.5012, 0.334, 0.0589], ["Ga", 0.6673, 0.6667, 0.0584], ["Ga", 0.834, 0.0012, 0.0583], ["Ga", 0.6678, 0.1663, 0.0577], ["Ga", 0.8342, 0.5001, 0.0585], ["Ga", 0.0003, 0.8333, 0.0583], ["Ga", 0.9992, 0.3331, 0.0581], ["N", 0.0, 0.5, 0.0732], ["N", 0.1667, 0.8333, 0.0732], ["N", 0.0, 0.0, 0.0732], ["N", 0.1667, 0.3333, 0.0732], ["N", 0.3333, 0.6667, 0.0732], ["N", 0.3333, 0.1667, 0.0732], ["N", 0.5, 0.5, 0.0732], ["N", 0.6667, 0.8333, 0.0732], ["N", 0.5, 0.0, 0.0732], ["N", 0.6667, 0.3333, 0.0732], ["N", 0.8333, 0.6667, 0.0732], ["N", 0.8333, 0.1667, 0.0732], ["Ga", 0.0, 0.5, 0.1174], ["Ga", 0.1667, 0.8333, 0.1174], ["Ga", 0.0, 0.0, 0.1174], ["Ga", 0.1667, 0.3333, 0.1174], ["Ga", 0.3333, 0.6667, 0.1174], ["Ga", 0.3333, 0.1667, 0.1174], ["Ga", 0.5, 0.5, 0.1174], ["Ga", 0.6667, 0.8333, 0.1174], ["Ga", 0.5, 0.0, 0.1174], ["Ga", 0.6667, 0.3333, 0.1174], ["Ga", 0.8333, 0.6667, 0.1174], ["Ga", 0.8333, 0.1667, 0.1174], ["N", 0.1667, 0.6667, 0.1318], ["N", 0.3333, 1.0, 0.1318], ["N", 0.1667, 0.1667, 0.1318], ["N", 0.3333, 0.5, 0.1318], ["N", 0.5, 0.8333, 0.1318], ["N", 0.5, 0.3333, 0.1318], ["N", 0.6667, 0.6667, 0.1318], ["N", 0.8333, 1.0, 0.1318], ["N", 0.6667, 0.1667, 0.1318], ["N", 0.8333, 0.5, 0.1318], ["N", 0.0, 0.8333, 0.1318], ["N", 1.0, 0.3333, 0.1318], ["Ga", 0.1667, 0.6667, 0.1761], ["Ga", 0.3333, 1.0, 0.1761], ["Ga", 0.1667, 0.1667, 0.1761], ["Ga", 0.3333, 0.5, 0.1761], ["Ga", 0.5, 0.8333, 0.1761], ["Ga", 0.5, 0.3333, 0.1761], ["Ga", 0.6667, 0.6667, 0.1761], ["Ga", 0.8333, 1.0, 0.1761], ["Ga", 0.6667, 0.1667, 0.1761], ["Ga", 0.8333, 0.5, 0.1761], ["Ga", 0.0, 0.8333, 0.1761], ["Ga", 1.0, 0.3333, 0.1761], ["N", 0.0, 0.5, 0.1905], ["N", 0.1667, 0.8333, 0.1905], ["N", 0.0, 0.0, 0.1905], ["N", 0.1667, 0.3333, 0.1905], ["N", 0.3333, 0.6667, 0.1905], ["N", 0.3333, 0.1667, 0.1905], ["N", 0.5, 0.5, 0.1905], ["N", 0.6667, 0.8333, 0.1905], ["N", 0.5, 0.0, 0.1905], ["N", 0.6667, 0.3333, 0.1905], ["N", 0.8333, 0.6667, 0.1905], ["N", 0.8333, 0.1667, 0.1905], ["Ga", 0.0, 0.5, 0.2348], ["Ga", 0.1667, 0.8333, 0.2348], ["Ga", 0.0, 0.0, 0.2348], ["Ga", 0.1667, 0.3333, 0.2348], ["Ga", 0.3333, 0.6667, 0.2348], ["Ga", 0.3333, 0.1667, 0.2348], ["Ga", 0.5, 0.5, 0.2348], ["Ga", 0.6667, 0.8333, 0.2348], ["Ga", 0.5, 0.0, 0.2348], ["Ga", 0.6667, 0.3333, 0.2348], ["Ga", 0.8333, 0.6667, 0.2348], ["Ga", 0.8333, 0.1667, 0.2348], ["N", 0.1667, 0.6667, 0.2492], ["N", 0.3333, 1.0, 0.2492], ["N", 0.1667, 0.1667, 0.2492], ["N", 0.3333, 0.5, 0.2492], ["N", 0.5, 0.8333, 0.2492], ["N", 0.5, 0.3333, 0.2492], ["N", 0.6667, 0.6667, 0.2492], ["N", 0.8333, 1.0, 0.2492], ["N", 0.6667, 0.1667, 0.2492], ["N", 0.8333, 0.5, 0.2492], ["N", 0.0, 0.8333, 0.2492], ["N", 1.0, 0.3333, 0.2492], ["H", 0.3333, 1.0, 0.2723], ["H", 0.1667, 0.1667, 0.2723], ["H", 0.3333, 0.5, 0.2723], ["H", 0.5, 0.8333, 0.2723], ["H", 0.6667, 0.6667, 0.2723], ["H", 0.6667, 0.1667, 0.2723], ["H", 0.8333, 0.5, 0.2723], ["H", 0.0, 0.8333, 0.2723], ["H", 1.0, 0.3333, 0.2723], ["O", 0.1672, 0.5402, 0.9037], ["O", 0.4969, 0.802, 0.8542], ["O", 0.956, 0.3016, 0.7758], ["O", 0.8694, 0.9106, 0.7357], ["Nb", 0.3201, 0.4743, 0.698], ["O", 0.168, 0.8718, 0.9039], ["O", 0.1764, 0.3394, 0.9585], ["Hf", 0.1385, 0.6623, 0.7007], ["O", 0.3328, 0.4694, 0.7882], ["O", 0.1195, 0.5633, 0.7863], ["Nb", 0.5762, 0.2691, 0.8676], ["O", 0.4942, 0.0003, 0.6773], ["O", 0.9073, 0.3375, 0.8942], ["O", 0.3213, 0.1422, 0.6759], ["O", 0.6435, 0.4044, 0.8963], ["O", 0.1314, 0.5034, 0.7266], ["O", 0.2812, 0.1408, 0.9071], ["Hf", 0.6701, 0.1732, 0.7011], ["O", 0.8605, 0.8289, 0.9074], ["O", 0.6744, 0.1805, 0.8486], ["O", 0.938, 0.7454, 0.7812], ["Hf", 0.6258, 0.9934, 0.8698], ["O", 0.9749, 0.6206, 0.7287], ["O", 0.0491, 0.1735, 0.9089], ["O", 0.0302, 0.5042, 0.957], ["O", 0.6169, 0.5763, 0.7961], ["O", 0.8185, 0.0137, 0.8749], ["O", 0.5037, 0.0945, 0.8914], ["O", 0.9759, 0.6204, 0.903], ["O", 0.6437, 0.1795, 0.7844], ["Hf", 0.1506, 0.6897, 0.9297], ["O", 0.9768, 0.2009, 0.8274], ["O", 0.5045, 0.1567, 0.7267], ["O", 0.2347, 0.3017, 0.8312], ["O", 0.0151, 0.0213, 0.7928], ["Hf", 0.822, 0.9783, 0.6976], ["O", 0.3295, 0.1349, 0.9613], ["O", 0.6752, 0.3417, 0.9593], ["O", 0.9841, 0.5314, 0.6739], ["Nb", 0.9914, 0.4754, 0.7574], ["Hf", 0.9093, 0.9976, 0.8337], ["O", 0.7149, 0.9827, 0.8208], ["Hf", 0.4885, 0.8277, 0.706], ["O", 0.8175, 0.1482, 0.6765], ["O", 0.5201, 0.4904, 0.9587], ["O", 0.3344, 0.6794, 0.9608], ["O", 0.3406, 0.3936, 0.7325], ["O", 0.4666, 0.6494, 0.7241], ["Hf", 0.3539, 0.5824, 0.8776], ["O", 0.1707, 0.9783, 0.7383], ["O", 0.7867, 0.3384, 0.7284], ["O", 0.4857, 0.9814, 0.9578], ["Hf", 0.0165, 0.3449, 0.9301], ["O", 0.9433, 0.6513, 0.8476], ["O", 0.4926, 0.6774, 0.9111], ["O", 0.3192, 0.6579, 0.6771], ["O", 0.168, 0.3507, 0.675], ["Hf", 0.615, 0.309, 0.7597], ["O", 0.3984, 0.231, 0.8529], ["Nb", 0.4982, 0.8063, 0.9386], ["O", 0.322, 0.8299, 0.7219], ["O", 0.6473, 0.967, 0.9135], ["Hf", 0.2079, 0.2039, 0.8723], ["O", 0.8727, 0.1769, 0.954], ["O", 0.6592, 0.9969, 0.722], ["O", 0.8352, 0.649, 0.9591], ["Hf", 0.809, 0.5976, 0.8116], ["Hf", 0.0041, 0.5031, 0.868], ["O", 0.6815, 0.3366, 0.6753], ["Hf", 0.3536, 0.0079, 0.9267], ["O", 0.7883, 0.7807, 0.83], ["Hf", 0.3144, 0.0134, 0.7059], ["Hf", 0.1856, 0.1753, 0.9428], ["Hf", 0.8433, 0.989, 0.9223], ["Hf", 0.7958, 0.2055, 0.8107], ["O", 0.4753, 0.5662, 0.8437], ["O", 0.1937, 0.8424, 0.9597], ["O", 0.6496, 0.8372, 0.6757], ["Nb", 0.4845, 0.5445, 0.7599], ["O", 0.2993, 0.3929, 0.8904], ["O", 0.4618, 0.3244, 0.7793], ["O", 0.9238, 0.3973, 0.8297], ["O", 0.8158, 0.4667, 0.7799], ["O", 0.1806, 0.841, 0.6764], ["Hf", 0.7874, 0.5163, 0.7036], ["Hf", 0.5945, 0.7493, 0.8194], ["O", 0.4622, 0.4909, 0.6741], ["O", 0.6781, 0.8549, 0.9588], ["Hf", 0.443, 0.3908, 0.8199], ["O", 0.6418, 0.4962, 0.7348], ["O", 0.644, 0.412, 0.8344], ["Nb", 0.0049, 0.9122, 0.7609], ["O", 0.5315, 0.7269, 0.777], ["O", 0.8037, 0.6536, 0.6751], ["O", 0.0068, 0.0155, 0.9575], ["Hf", 0.1271, 0.3954, 0.8111], ["O", 0.0591, 0.9937, 0.8599], ["Hf", 0.9891, 0.7985, 0.8827], ["O", 0.3576, 0.8236, 0.9128], ["O", 0.1857, 0.5284, 0.8467], ["O", 0.9733, 0.9968, 0.6738], ["Hf", 0.6783, 0.495, 0.9389]]}, "definitions": "The barrier for holes is the channel's valence edge less the insulator's, and that for electrons is the insulator's conduction edge less the channel's. By our own rule, the glass's valence edge passes over one filled level for every 20 anions, which in oxides usually puts it 0.2 to 0.7 eV under the highest, and with nitrogen can put it further. Its conduction edge passes over up to as many empty levels that are spread over fewer than ten atoms.", "run_times": ["r²SCAN and HSE06 on the channel's crystal (4 atoms): 11 s on 16 vCPUs (Intel Xeon).", "melt, quench and vibrations of the glass with PET-MAD, 6 runs (93 atoms): 2,270 to 2,633 s each on 4 vCPUs (AMD EPYC).", "r²SCAN relaxation of the glass in the DFT code, 6 runs (93 atoms): 191 to 855 s each on 16 vCPUs (AMD EPYC, Intel Xeon).", "levels of the glass in the DFT code, once with HSE06 and twice with dielectric-dependent PBE0, 6 runs (93 atoms): 351 to 581 s each on 16 vCPUs (AMD EPYC).", "melt and quench of the insulator on the channel with PET-MAD, 10 runs (270 atoms): 647 to 4,005 s each on 16 vCPUs (AMD EPYC, Intel Xeon).", "r²SCAN relaxation of the stack in the DFT code, 10 runs (360 atoms): 388 to 1,574 s each on 16 vCPUs (AMD EPYC, Intel Xeon)."]}